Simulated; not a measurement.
{"formula": "TlPdScCl6", "space_group": "P312", "property": "relaxed structure and formation energy", "method": {"name": "r²SCAN+rVV10", "program": "our DFT code"}, "notes": ["A learned potential took the relaxation's first steps, and DFT finished it. No distortion of lower symmetry was looked for, except any that an order of spins or orbitals brings, so the crystal may be unstable against one.", "The values with spin–orbit coupling rest on a further run, with no atom moved and the spins started along c. All the others leave it out. In our tests on six compounds, our DFT code and VASP differed by 0.01 eV per atom on average in the coupling's effect on the formation energy.", "The hull is built from a list of measured and predicted phases of these elements, in the same method. Most of those were relaxed by a learned potential and then loosely by DFT, which in a few left the potential's cell as it was.", "In our tests the cohesive energies of 22 transition metals missed by 0.4 eV per atom on average, and a compound carries its elements' errors in proportion.", "Without spin–orbit coupling, which lowers free atoms of Tl, Pb, Bi and Po, the cohesive energy is too high.", "Our list of phases has no other structure of this formula, so none was compared.", "Its gap is called direct or indirect in the zone of the magnetic cell, which is twice as large as the crystal's primitive cell and folds its bands.", "Without a U, the gap in r²SCAN+rVV10 of a compound with moments on an open d shell can be several times too narrow.", "r²SCAN+rVV10 can choose the wrong magnetic order, or give one to a crystal that really has none."], "values": {"formation_energy_eV_per_atom": -1.581, "energy_above_hull_meV_per_atom": 59, "cohesive_energy_eV_per_atom": 3.68, "band_gap_eV": 1.32, "gap_is_direct": false, "least_direct_gap_eV": 1.4, "density_g_per_cm3": 3.74, "volume_Å3_per_atom": 28.02, "magnetic_order": "antiferromagnetic", "kind_of_order_is_decided_in_this_method": true, "net_moment_μB_per_formula_unit": 0.0, "formation_energy_with_spin_orbit_eV_per_atom": -1.56, "band_gap_with_spin_orbit_eV": 1.29, "dimensions_of_bonding": 3, "is_polar": false, "nearest_neighbours_Å": {"Sc–Cl": 2.49, "Pd–Cl": 2.52, "Tl–Cl": 3.13}, "neighbours": {"Tl": "6 Cl at 3.13 Å [TlCl₆ octahedron, angles 82 to 99°]", "Pd": "6 Cl at 2.52 Å [PdCl₆ octahedron, angles 83 to 96°]", "Sc": "6 Cl at 2.49 Å [ScCl₆ octahedron, angles 84 to 96°]", "Cl": "1 Sc at 2.49 Å, 1 Pd at 2.52 Å (Sc–Cl–Pd 96°) and 1 Tl at 3.13 Å"}, "shortest_distances_of_other_pairs_Å": {"Pd–Sc": 3.73}, "lowest_mixture_of_other_formulas": [{"formula": "TlPdCl3", "space_group": "Pm-3m", "share_of_atoms": 0.556, "formation_energy_eV_per_atom": -0.945, "structure_is_from": "our own calculations"}, {"formula": "ScCl3", "space_group": "R-3", "share_of_atoms": 0.444, "formation_energy_eV_per_atom": -2.51, "structure_is_from": "the Materials Project"}], "energy_above_that_mixture_meV_per_atom": 59}, "structure": {"cell": {"a": 6.458, "c": 6.982}, "sites": [["Tl", "1a", 0, 0, 0], ["Pd", "1d", "1/3", "2/3", 0.5], ["Sc", "1f", "2/3", "1/3", 0.5], ["Cl", "6l", 0.3682, 0.0033, 0.7059]], "relaxed_in": "r²SCAN+rVV10", "before_relaxation": {"source": "a calculated one from the Alexandria database", "space_group": "P312", "cell": {"a": 6.57, "c": 7.147}, "sites": [["Tl", "1a", 0, 0, 0], ["Pd", "1d", "1/3", "2/3", 0.5], ["Sc", "1f", "2/3", "1/3", 0.5], ["Cl", "6l", 0.3715, 0.0043, 0.7012]]}}, "notes_on_the_results": {"notes": ["Through its 6 Cl, Tl shares corners with 6 Pd and 6 Sc. Through its 6 Cl, Pd shares edges with 3 Sc, and corners with 6 Tl. Through its 6 Cl, Sc shares edges with 3 Pd, and corners with 6 Tl.", "The formation energy is relative to hcp Tl, fcc Pd (ferromagnetic in r²SCAN+rVV10, unlike the real metal; the moments lower that metal by about 10 meV per Pd atom), hcp Sc (ferromagnetic in r²SCAN+rVV10, unlike the real metal; the moments lower that metal by about 40 meV per Sc atom) and Cl₂ molecules."], "on_the_method": {"known_error": "On compounds with a large volume per atom in our tests, it missed measured formation enthalpies by 0.06 eV per atom and volumes by 1.7% on average. Its competing phases and elements may have used any of our builds. Put on one zero, their energies agreed within 0.13 meV per atom in nine of ten, but about one magnetic run in fifty ended in another state."}}, "run_times": {"relaxation_and_ground_state": ["The learned potential PET-MAD, first guess at the structure, which DFT may not use (9 atoms): 13 s on 4 vCPUs (AMD EPYC).", "Our DFT code, r²SCAN+rVV10 single point, 4 runs: from 21 s (9 atoms, 4×4×4 k-mesh, spin-polarised, light settings) to 67 s (18 atoms, 32 k-points, spin-polarised, light settings) on 4 vCPUs (Intel Xeon), summing to 2.4 min.", "Our DFT code, r²SCAN+rVV10 single point, 2 runs (18 atoms, 32 k-points, spin-polarised, light settings): 9 to 16 s each on 16 vCPUs (Intel Xeon).", "Our DFT code, r²SCAN+rVV10 relaxation, 3 runs (spin-polarised): from 12 s (9 atoms, 192 k-points, 2 steps) to 26 s (18 atoms, 96 k-points, 2 steps) on 16 vCPUs (Intel Xeon), summing to 62 s.", "Our DFT code, r²SCAN+rVV10 single point with band energies, 4 runs (18 atoms, spin-polarised): from 16 s (12 k-points, bands at 14 k-points) to 57 s (96 k-points, bands at 69 k-points) on 16 vCPUs (Intel Xeon), summing to 2.8 min.", "Our DFT code, r²SCAN+rVV10+SOC single point with band energies (18 atoms, 12 k-points, bands at 14 k-points): 2.0 min on 16 vCPUs (Intel Xeon).", "Together these used 1.9 vCPU-hours."]}}